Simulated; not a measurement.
{"film": "amorphous In₂O₃ (in cells of 150 atoms)", "defect": "one added H", "series": "Added H atoms in amorphous In₂O₃ (in cells of 150 atoms), from site to site", "method": "Plane-wave PAW DFT in our DFT code, at the one k-point (¼, ¼, ¼) and at the film's own fixed lattice. r²SCAN found the structures, with the middle of a smooth cutoff at 330 eV in the searches and then at 540 eV. HSE06, DD-PBE0 and HISS are single points at those structures, at 510 eV. DD-PBE0 has 1/ε∞ = 0.238 of exact exchange, by the film's calculated ε∞, and HISS is a double range-separated hybrid. An even number of electrons was relaxed without spin, and then tested for a lower magnetic state in r²SCAN, but in the hybrids only at saddles with a narrow gap. \"HSE06, relaxed\" is no single point, but has each structure converged again in HSE06. At each charge DFT relaxed starting structures about the site, and for a full shell that stayed there a learned potential proposed more. The lowest form at the site was taken, which needn't be the lowest in the cell. Where hops were searched, it then settled, step by step, into any lower minimum that it reaches with its electrons kept, either over less than 0.2 eV or, if that minimum is no hop away, by a way no higher than its lowest hop. Values are for the settled form unless they say otherwise. H was searched throughout one sphere, of radius 3.5 Å about an O, so its forms lie at different places. At +1 it's a hydroxyl. At −1 it was searched as H⁻ on metal, and separately as a hydroxyl beside two electrons that metals trap within 4.2 Å of the H, and a level takes the lower of those in each method unless it says otherwise. That second search mostly began by drawing two metals together as the O between them made way, or by making room for a lone pair on any Sn, Sb or Ge. It had no learned potential, hops or settling, so how fast its form arises is unknown, and charge 0 wasn't started from it. A formation energy has the Fermi level at the conduction edge, counts O from ½O₂ and H from ½H₂ at rest, and has Kumagai and Oba's correction for a charge's images. A level (q/q′) is the Fermi level at which those charges tie. Levels are counted from the same method's conduction edge in the perfect cell, with its atoms at rest, so a negative one is in the gap and a positive one in the band. That edge is at Γ, from a 2×2×2 mesh. Electrons that spread over more than a quarter of the atoms are the band's, and give no value. Atoms' shares and charges, lengths and harmonic wavenumbers are r²SCAN's. A free energy adds the ideal gas and three modes for each atom that comes or goes, and no other change in the film's vibrations or edges. To see whether the glass itself had relaxed, each full shell's form was undone, with any missing O put back in the best of up to 25 holes. A form one hop away wasn't, and may include such a gain. It's the end of one of the lowest few hops, and others may end lower. A metal counts as bonded to O and to H within 2.65 and 2.45 Å for In. A bond to O is broken or made if it passes that by 0.15 Å on both sides. Coordinates are in Å from the O, the vacant site, the H or the middle of two H.", "film's_making": "The film is modelled by 6 cubic and periodic cells of 150 atoms, with no surface and no hydrogen of their own. They're fully oxidised (In at +3), so no cation dopes them, and they have no carriers. A learned potential cooled each from a melt, at 30 K/ps from 1,900 to 700 K, at no pressure. 6 more of this film's cells were dropped for beginning to crystallise. r²SCAN relaxed the cells to zero pressure, though a cube keeps a shear stress, mostly of 1 to 2 GPa, and aged them: it put a vacancy (neutral, and +2) or a proton at each O, or a hydride beside each metal atom, relaxed, undid that and relaxed again, and kept forms that were over 0.04 eV lower with no O–O or metal–metal bond. A wider search can still find lower ones. A sputtered or ALD film isn't made so, and its structure may differ.", "known_errors": "A random sample of defects was repeated, across some tens of amorphous oxides of In or Sn with various other cations. At the same structures, 34 r²SCAN levels differed in VASP by 0.03 eV, and 70 formation energies by 0.05 (root mean squares; 2 and 4% of the gap). From each method's conduction edge, 136 levels lay on average 0.53 eV higher in r²SCAN than in the RPA with G₀W₀'s edge, and 0.38 higher in HSE06 (20 and 14% of G₀W₀'s gap). DD-PBE0's and HISS's differed from the RPA's by 2 and 4% of it (root mean squares), though their gaps are 19 and 23% wider. None of those was a one-electron level, or that of a hydroxyl's own search. At 16 sites in ten oxides with other cations than In, Ga and Zn, about 50% more starts were added to r²SCAN's search for a hydroxyl at −1. Fourteen kept their energy within 0.05 eV. One came out 0.09 eV higher, and one 0.74 lower, which lowers its level by about a third of r²SCAN's gap. The following tests are of the same methods in amorphous In–Ga–Zn oxides. At 34 sites r²SCAN's search was repeated with twice the effort and another seed. Of their 60 forms, 49 kept their energy within 0.05 eV. Seven came out lower, by up to 0.4 eV (about 30% of r²SCAN's gap), and four higher, by up to 0.75. Forms in five compositions were relaxed again in cells eight times as large, in r²SCAN at the lower cutoff and with no new search. Some bare vacancies then gave their electrons to the band, and fell by 0.4 to 1.5 eV (30% of r²SCAN's gap or more), so the small cell can hold forms that a film wouldn't. They were all three neutral ones whose filled level lay within 0.3 eV of the conduction edge, three of 13 from there to 0.7, and seven of nine at +1 within 0.6, but none of 13 deeper forms. With electrons kept at the defect, 39 levels moved by 0.05 eV (root mean square; 4% of that gap), and 81 formation energies by 0.06, but 20 others, in which more than five atoms move over 0.5 Å, by 0.18 (15%). Those tests were made before the hydroxyl was searched at −1. With about twice the starts its energy stayed within 0.05 eV at 17 of 24 sites, fell at six, by up to 0.3 eV (about 25% of r²SCAN's gap), and rose at one, by 0.4. A site then also starts from the whole cell's other minima, which lowered about one in eight, by a median of 0.3 eV and up to 1.2. Others may be missed by as much. In cells eight times as large, 20 forms with two electrons trapped beside one H were relaxed again too. Five of the nine whose filled level lay over r²SCAN's conduction edge or within 0.3 eV of it gave them to the band, but none of 11 deeper ones. With their electrons kept, their levels moved by 0.05 eV (root mean square; 3% of r²SCAN's gap). With the hydroxyl, 13 r²SCAN levels differed in VASP by 0.02 eV (2% of the gap), and 11 lay on average 0.57 eV over the RPA's, HSE06's 0.36 over, DD-PBE0's 0.04 under and HISS's 0.06 over (19, 12, 1 and 2% of G₀W₀'s gap). The correction for images puts its whole charge at the H, which by a model of two point charges lowers its level by about 0.02 eV.", "lab_check": "Nothing that this method gives for defects in this film has been checked against measurements. Against six measured amorphous oxides with Sn or Mg, HSE06's gaps were on average 31% too narrow, and HISS's and DD-PBE0's 12 and 15% off (root mean squares). What follows is of the same method in oxides of In, Ga and Zn alone. We found no measured thermodynamic level or formation energy of this defect in an amorphous film, so those and their trends with composition are unchecked. r²SCAN and HSE06 make H a shallow donor in crystalline ZnO, In₂O₃ and β-Ga₂O₃, as H or muonium is observed to be, while DD-PBE0 and HISS put its (+1/−1) level 0.3 eV under β-Ga₂O₃'s conduction edge. In dense amorphous InGaZnO₄ each method makes the lowest H⁺ stabler than the lowest H⁻ up to the conduction edge, in all eight cells, and in HSE06 no neutral atom was stable at any of 58 sites, as measured carriers and muons imply. A hydroxyl beside two trapped electrons, which was searched after that check, is stabler than the cell's lowest H⁺ at the edge in one of them in DD-PBE0 and HISS, and in none in r²SCAN or HSE06. With no bar set, H⁻'s filled level there (at the 50 or so sites where it stood out from the valence band) was on average 27% shallower in HSE06 than a measured state that grows with H but may be OH's, and 3 to 6% deeper in HISS and DD-PBE0. Five of hydrogen's harmonic wavenumbers in crystalline ZnO and In₂O₃ were 5.3% from measured ones in r²SCAN (root mean square, with the stretches' anharmonicity taken out), which just misses our bar of 5%. HSE06's gap of amorphous InGaZnO₄ is 21% under measured ones, and DD-PBE0's and HISS's are 8 to 9% over.", "cell": {"atoms": "In60 O90", "side_Å": 12.55, "film's_density_g/cm³": 7.01}, "site": "cell 3, site 116, an O that was chosen at random, apart from its cell's others", "cell's_gap_eV": {"r²SCAN": 1.03, "HSE06": 1.96, "DD-PBE0": 2.54, "HISS": 2.91, "HSE06, relaxed": 2.03}, "calculated_static_permittivity_in_the_correction": 16.6, "charges": [{"charge": "+1", "starting_structures": "57, of which 12 went to another place or bonding", "hydrogen_is": "a hydroxyl", "hydrogen": [{"nearest_O_Å": 0.978, "next_O_Å": 2.03, "between_those_O_Å": 2.95, "nearest_O's_metals": "In at 2.18 Å (5 O), In at 2.31 Å (6 O), In at 2.35 Å (7 O)", "Bader_charge_e": 0.59}], "from_the_chosen_site_Å": 2.9, "film's_change": {"furthest_move": "In by 0.25 Å"}, "atoms_within_3.5_Å_xyz": "H 0.00 0.00 0.00; O -0.96 0.09 0.18; O 1.71 0.24 -1.07; O 1.36 -0.36 1.92; In -1.16 2.14 -0.57; O 0.39 2.57 0.73; In 2.14 1.44 0.95; In -1.19 -0.25 2.49; In -2.04 -1.70 -0.80; In 0.98 -1.46 -2.16; O -1.12 -0.90 -2.53; O -1.96 -1.98 1.54; O -0.25 2.07 -2.55; O 2.17 -2.39 -0.66", "H's_wavenumbers_cm⁻¹": [3506, 1016, 792], "formation_energy_eV": {"r²SCAN": -1.44, "HSE06": -1.29, "DD-PBE0": -1.04, "HISS": -0.88, "HSE06, relaxed": -1.25}, "of_which_the_images'_correction_in_r²SCAN_eV": 0.09, "to_add_for_a_free_energy_eV": {"for its H, against 0.05 bar of H₂": {"100 °C": 0.45}}}, {"charge": "0", "searched_without": "any start from the hydroxyl beside trapped electrons, which with one electron may be a form too, and the lowest", "starting_structures": "2, of which 2 gave electrons to the conduction band", "no_form": "r²SCAN found none here, and the hybrids weren't tried."}, {"charge": "−1", "searched_as": "H⁻ on metal", "starting_structures": "45, of which 3 went to another place or bonding and 14 gave electrons to the conduction band", "hydrogen_is": "H on metal", "hydrogen": [{"nearest_O_Å": 2.385, "its_metals": "In at 1.92 Å (5 O), In at 1.95 Å (5 O)", "Bader_charge_e": -0.46}], "from_the_chosen_site_Å": 3.07, "film's_change": {"furthest_move": "O by 0.85 Å", "move_over_0.5_Å": "1 O and 1 In", "bonds_broken": "2 In–O", "bonds_made": "4 In–O"}, "atoms_within_3.5_Å_xyz": "H 0.00 0.00 0.00; In -0.30 -1.89 -0.15; In -0.73 1.03 -1.49; O -0.16 -1.27 2.01; O 1.37 1.15 -1.70; O -2.20 1.14 0.15; O -0.24 -1.18 -2.27; In 2.61 -0.26 -0.60; In -1.66 0.39 2.10; O 2.34 0.93 1.25; O 1.87 -2.20 0.02; O -2.44 -1.89 0.07; O 0.35 3.27 -0.04; In 1.44 0.05 3.02", "H's_wavenumbers_cm⁻¹": [1340, 1014, 774], "highest_filled_Kohn–Sham_level_with_over_8%_on_H,_where_near_or_over_the_valence_edge_eV": {"r²SCAN": -0.64, "HSE06": -1.36, "DD-PBE0": -1.93, "HISS": -2.12, "HSE06, relaxed": -1.41}, "formation_energy_eV": {"r²SCAN": 1.9, "HSE06": 1.94, "DD-PBE0": 1.66, "HISS": 1.72, "HSE06, relaxed": 1.9}, "of_which_the_images'_correction_in_r²SCAN_eV": 0.08, "to_add_for_a_free_energy_eV": {"for its H, against 0.05 bar of H₂": {"100 °C": 0.31}}}, {"charge": "−1", "searched_as": "a hydroxyl beside two trapped electrons", "starting_structures": "90, of which 76 gave electrons to the conduction band, 5 trapped their charge elsewhere in the film and 1 went to another place or bonding. The structure given was relaxed from a minimum of another search in this cell", "hydrogen_is": "a hydroxyl", "hydrogen": [{"nearest_O_Å": 0.986, "next_O_Å": 1.72, "between_those_O_Å": 2.69, "nearest_O's_metals": "In at 2.28 Å (5 O), In at 2.30 Å (6 O), In at 2.35 Å (6 O)", "Bader_charge_e": 0.6}], "trapped_electrons": {"of_the_highest_filled_level": "In with 4 O has 19% (and gains 0.60 e), In with 4 O has 14% (and gains 0.49 e)", "closest_of_those_metals": "In–In at 2.78 Å, against 3.46 in the perfect film"}, "from_the_chosen_site_Å": 3.1, "film's_change": {"furthest_move": "O by 2.07 Å", "move_over_0.5_Å": "3 O and 2 In", "bonds_broken": "4 In–O", "bonds_made": "5 In–O"}, "atoms_within_3.5_Å_xyz": "H 0.00 0.00 0.00; O -0.54 0.24 0.79; O 1.05 -0.64 -1.20; In -0.97 -1.13 -2.05; In 1.01 1.62 1.88; In -1.09 -1.69 1.91; In 2.30 -1.57 0.32; O 0.59 -2.68 1.04; In -2.19 1.82 0.89; In 2.05 1.15 -1.86; O 1.85 2.37 0.02; O 2.37 -0.04 1.85; O -3.00 -0.66 -1.37; O -0.86 2.20 2.47; O -2.37 2.20 -1.16", "H's_wavenumbers_cm⁻¹": [3252, 1021, 946], "trapped_electrons'_Kohn–Sham_level_eV": {"r²SCAN": -0.09, "HSE06": -0.58, "DD-PBE0": -1.14, "HISS": -1.1, "HSE06, relaxed": -0.71}, "formation_energy_eV": {"r²SCAN": 1.74, "HSE06": 1.65, "DD-PBE0": 1.38, "HISS": 1.5, "HSE06, relaxed": 1.6}, "to_add_for_a_free_energy_eV": {"for its H, against 0.05 bar of H₂": {"100 °C": 0.44}}, "relaxed_at_+1,_in_r²SCAN_at_the_lower_cutoff": {"over_the_form_given_at_+1_eV": 0.33, "film's_furthest_atom_from_its_first_place_Å": 0.26}}], "level_(+1/−1)_from_the_conduction_edge_eV": {"r²SCAN": 1.59, "HSE06": 1.47, "DD-PBE0": 1.21, "HISS": 1.19, "HSE06, relaxed": 1.43}, "that_level_with_each_form_at_−1_eV": {"searched as H⁻ on metal": {"r²SCAN": 1.67, "HSE06": 1.61, "DD-PBE0": 1.35, "HISS": 1.3, "HSE06, relaxed": 1.57}, "searched as a hydroxyl beside two trapped electrons": {"r²SCAN": 1.59, "HSE06": 1.47, "DD-PBE0": 1.21, "HISS": 1.19, "HSE06, relaxed": 1.43}}, "stable_charge_at_the_conduction_edge,_before_any_hop": {"r²SCAN": "+1", "HSE06": "+1", "DD-PBE0": "+1", "HISS": "+1", "HSE06, relaxed": "+1"}, "those_methods_agree_on_it": true, "notes": ["In the second form at −1, in r²SCAN, the highest filled level lies over the conduction edge or within 0.3 eV of it, so in a larger cell the band may take its electrons."], "note_on_the_runs": "A run of rough relaxations has up to four, with the time of all and the steps of the longest.", "run_times": ["rough r²SCAN relaxations of a search, in our DFT code, 58 runs (150 to 151 atoms): 38 to 2,278 s each on 4 vCPUs (AMD EPYC, Intel Xeon).", "relaxations with a learned potential, and not DFT, 2 runs (151 atoms): 6 to 7 s each on one shared H100.", "r²SCAN relaxation and single point, in our DFT code, 6 runs (150 to 151 atoms): 157 to 759 s each on 8 vCPUs (AMD EPYC, Intel Xeon).", "single points in HSE06, DD-PBE0, HISS, with the search for lower states, in our DFT code, 2 runs (151 atoms): 724 to 1,232 s each on 16 vCPUs (AMD EPYC, Intel Xeon).", "HSE06 relaxation and single point, in our DFT code, 2 runs (151 atoms): 333 to 515 s each on 16 vCPUs (AMD EPYC, Intel Xeon).", "r²SCAN force constants by finite differences, in our DFT code, 3 runs (151 atoms): 283 to 753 s each on 8 vCPUs (AMD EPYC, Intel Xeon).", "the molecule H₂ in each method, in our DFT code (2 atoms): 105 s on 8 vCPUs (AMD EPYC).", "single points in HSE06, DD-PBE0, HISS, with the search for lower states, in our DFT code, 2 runs (150 to 151 atoms): 41 to 50 s each on one H100.", "HSE06 relaxation and single point, in our DFT code, 2 runs (150 to 151 atoms): 18 to 27 s each on one H100.", "single points in r²SCAN, HSE06, DD-PBE0, HISS, with the search for lower states, in our DFT code (150 atoms): 2,017 s on 32 vCPUs (AMD EPYC).", "single points in HSE06, with the search for lower states, in our DFT code (150 atoms): 684 s on 32 vCPUs (AMD EPYC)."]}